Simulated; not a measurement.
{"formula": "Na4InSbO6", "space_group": "C2", "property": "relaxed structure and formation energy", "method": {"name": "r²SCAN", "program": "dft", "known_error": "On oxides and halides in our tests, it missed measured formation enthalpies by 0.07 eV per atom and volumes by 1% on average. Its competing phases and elements may have used any of our builds. Put on one zero, their energies agreed within 0.13 meV per atom in nine of ten, but about one magnetic run in fifty ended in another state."}, "notes": ["A learned potential took the relaxation's first steps, and DFT finished it. No distortion of lower symmetry was looked for, except any that an order of spins or orbitals brings, so the crystal may be unstable against one.", "The values with spin–orbit coupling rest on a further run, with no atom moved. All the others leave it out.", "The hull is built from a list of measured and predicted phases of these elements, in the same method. Most of those were relaxed by a learned potential and then loosely by DFT, which in a few left the potential's cell as it was.", "A label such as Na1 counts that element's sites, in the structure's order.", "Our list of phases has no other structure of this formula, so none was compared.", "The gap in r²SCAN is typically 20 to 30% too narrow, by our tests."], "values": {"formation_energy_eV_per_atom": -1.872, "energy_above_hull_meV_per_atom": 0, "cohesive_energy_eV_per_atom": 4.06, "band_gap_eV": 3.12, "gap_is_direct": false, "least_direct_gap_eV": 3.21, "density_g_per_cm3": 4.86, "volume_Å3_per_atom": 12.09, "magnetic_order": "none", "formation_energy_with_spin_orbit_eV_per_atom": -1.869, "band_gap_with_spin_orbit_eV": 3.12, "least_direct_gap_with_spin_orbit_eV": 3.21, "dimensions_of_bonding": 3, "is_polar": true, "nearest_neighbours_Å": {"Sb–O": 2.01, "In–O": 2.19, "Na–O": 2.3}, "neighbours": {"Na1, Na2 and Na3": "6 O at 2.30 to 2.61 Å [NaO₆ octahedron, uneven bonds, angles 74 to 107°]", "Na4": "6 O (2 at 2.34 and 4 at 2.35 Å) [NaO₆ octahedron, angles 78 to 98°]", "In": "6 O (2 at 2.19, 2 at 2.20 and 2 at 2.21 Å) [InO₆ octahedron, angles 77 to 96°]", "Sb": "6 O (2 at 2.01, 2 at 2.02 and 2 at 2.03 Å) [SbO₆ octahedron, angles 85 to 94°]", "O1, O2 and O3": "1 Sb at 2.01 to 2.03 Å, 1 In at 2.19 to 2.21 Å and 4 Na at 2.30 to 2.61 Å"}, "shortest_distances_of_other_pairs_Å": {"Na–Na": 3.06, "Na–Sb": 3.2, "Na–In": 3.2, "In–Sb": 3.21}, "lowest_mixture_of_other_formulas": [{"formula": "Na3SbO4", "space_group": "P2/c", "share_of_atoms": 0.667, "formation_energy_eV_per_atom": -1.829, "structure_is_from": "the Materials Project"}, {"formula": "NaInO2", "space_group": "R-3m", "share_of_atoms": 0.333, "formation_energy_eV_per_atom": -1.88, "structure_is_from": "the Materials Project"}], "energy_above_that_mixture_meV_per_atom": -26}, "structure": {"cell": {"a": 5.573, "b": 9.623, "c": 5.735, "beta": 109.36}, "sites": [["Na", "2a", 0, 0, 0], ["Na", "2a", 0, 0.318, 0], ["Na", "2a", 0, 0.6585, 0], ["Na", "2b", 0, 0.1592, 0.5], ["In", "2b", 0, 0.8264, 0.5], ["Sb", "2b", 0, 0.4918, 0.5], ["O", "4c", 0.205, 0.6475, 0.7132], ["O", "4c", 0.2263, 0.4816, 0.2902], ["O", "4c", 0.2379, 0.3484, 0.714]], "relaxed_in": "r²SCAN", "before_relaxation": {"source": "a guess, made by putting other elements into another crystal's structure, and relaxing or resizing it with learned potentials", "space_group": "C2", "cell": {"a": 5.564, "b": 9.61, "c": 5.741, "beta": 109.29}, "sites": [["Na", "2a", 0, 0, 0], ["Na", "2a", 0, 0.3175, 0], ["Na", "2a", 0, 0.6579, 0], ["Na", "2b", 0, 0.1595, 0.5], ["In", "2b", 0, 0.8268, 0.5], ["Sb", "2b", 0, 0.4922, 0.5], ["O", "4c", 0.2056, 0.648, 0.7138], ["O", "4c", 0.2263, 0.4821, 0.2894], ["O", "4c", 0.2379, 0.3485, 0.7144]]}}, "notes_on_the_results": {"notes": ["Through their 6 O, Na1 to Na3 each share edges with 8 Na, 2 In and 2 Sb, and corners with 2 Na (Na–O–Na 165 to 167°), 2 In and 2 Sb. Through its 6 O, Na4 shares edges with 6 Na, 3 In and 3 Sb, and corners with 6 Na (Na–O–Na 165 to 167°). Through its 6 O, In shares edges with 9 Na and 3 Sb, and corners with 6 Na. Through its 6 O, Sb shares edges with 9 Na and 3 In, and corners with 6 Na.", "The formation energy is relative to bcc Na, tetragonal In, rhombohedral Sb and O₂ molecules.", "The relaxed crystal is itself among the listed phases, one built by analogy with a form of Li₄InSbO₆.", "No moments survive from a start with parallel spins.", "The band gap is indirect, from a point near k = (0.33, 0.97, −0.38) to Γ. The least direct gap lies at Γ. Here k is in the reciprocal axes of the conventional cell."]}, "run_times": {"relaxation_and_ground_state": ["The learned potential PET-MAD, first guess at the structure, which DFT may not use (12 atoms): 13 s on 4 vCPUs (AMD EPYC).", "r²SCAN single point, 3 runs (12 atoms): from 8 s (36 k-points) to 40 s (256 k-points) on 4 vCPUs (Intel Xeon), summing to 84 s.", "r²SCAN relaxation (12 atoms, 4×4×4 k-mesh, 5 steps): 25 s on 4 vCPUs (Intel Xeon).", "r²SCAN single point with band energies (12 atoms, 4×4×4 k-mesh, bands at 151 k-points): 7 s on 16 vCPUs (Intel Xeon).", "r²SCAN single point with band energies, 2 runs (12 atoms, 4×4×4 k-mesh): 15 s (bands at 17 k-points) and 19 s (bands at 22 k-points) on 4 vCPUs (Intel Xeon).", "r²SCAN+SOC single point with band energies (12 atoms, 36 k-points, bands at 13 k-points): 9 s on 16 vCPUs (Intel Xeon).", "Together these used 15 vCPU-minutes."]}}